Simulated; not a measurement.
{"formula": "CsMnRhAs2", "space_group": "I-4m2", "property": "relaxed structure and formation energy", "method": {"name": "r²SCAN", "program": "dft", "known_error": "On magnetic metals in our tests, it missed measured formation enthalpies by 0.08 eV per atom and volumes by 2% on average. Its competing phases and elements may have used any of our builds. Put on one zero, their energies agreed within 0.13 meV per atom in nine of ten, but about one magnetic run in fifty ended in another state."}, "notes": ["A learned potential took the relaxation's first steps, and DFT finished it. No distortion of lower symmetry was looked for, except any that an order of spins or orbitals brings, so the crystal may be unstable against one.", "The hull is built from a list of measured and predicted phases of these elements, in the same method. Most of those were relaxed by a learned potential and then loosely by DFT, which in a few left the potential's cell as it was.", "In our tests the cohesive energies of 22 transition metals missed by 0.4 eV per atom on average, and a compound carries its elements' errors in proportion.", "The states at the Fermi level are averaged over about 0.1 eV.", "Our list of phases has no other structure of this formula, so none was compared.", "r²SCAN can give a metal moments that are too large, or that the real one lacks, and can choose the wrong order."], "caution": "Some of these results are doubtful; see the notes after them.", "structure": {"cell": {"a": 3.969, "c": 15.337}, "sites": [["Cs", "2a", 0, 0, 0], ["Mn", "2c", 0, 0.5, 0.25], ["Rh", "2d", 0, 0.5, 0.75], ["As", "4e", 0, 0, 0.3435]], "relaxed_in": "r²SCAN", "before_relaxation": {"source": "a calculated one from the Open Quantum Materials Database", "space_group": "I-4m2", "cell": {"a": 3.993, "c": 15.146}, "sites": [["Cs", "2a", 0, 0, 0], ["Mn", "2c", 0, 0.5, 0.25], ["Rh", "2d", 0, 0.5, 0.75], ["As", "4e", 0, 0, 0.3425]]}}, "values": {"formation_energy_eV_per_atom": -0.591, "energy_above_hull_meV_per_atom": 84, "cohesive_energy_eV_per_atom": 3.61, "band_gap_eV": 0.0, "states_at_fermi_level_per_eV_per_atom": 0.36, "unenhanced_sommerfeld_coefficient_mJ_per_K2_per_mol_of_atoms": 0.84, "density_g_per_cm3": 6.06, "volume_Å3_per_atom": 24.16, "magnetic_order": "ferromagnetic", "kind_of_order_is_decided_in_this_method": false, "net_moment_μB_per_formula_unit": 1.97, "dimensions_of_bonding": 3, "is_polar": false, "nearest_neighbours_Å": {"Mn–As": 2.45, "Rh–As": 2.45, "Cs–As": 3.69}, "neighbours": {"Cs": "8 As at 3.69 Å [CsAs₈ cube]", "Mn": "4 As at 2.45 Å and 4 Rh at 2.81 Å [MnAs₄ tetrahedron]", "Rh": "4 As at 2.45 Å and 4 Mn at 2.81 Å [RhAs₄ tetrahedron]", "As": "2 Mn at 2.45 Å, 2 Rh at 2.45 Å and 4 Cs at 3.69 Å"}, "shortest_distances_of_other_pairs_Å": {"Cs–Cs": 3.97, "Mn–Mn": 3.97, "Rh–Rh": 3.97}, "lowest_mixture_of_other_formulas": [{"formula": "CsMn2As2", "space_group": "I4/mmm", "share_of_atoms": 0.5, "formation_energy_eV_per_atom": -0.621, "structure_is_by_analogy": true}, {"formula": "CsRh2As2", "space_group": "I4/mmm", "share_of_atoms": 0.5, "formation_energy_eV_per_atom": -0.729, "structure_is_from": "the Materials Project"}], "energy_above_that_mixture_meV_per_atom": 84}, "notes_on_the_results": {"notes": ["Through its 4 As, Mn shares edges with 4 Rh, and corners with 4 Mn (Mn–As–Mn 108°). Through its 4 As, Rh shares edges with 4 Mn, and corners with 4 Rh (Rh–As–Rh 108°). That count leaves out Cs.", "The formation energy is relative to bcc Cs, antiferromagnetic δ-Mn (lower in r²SCAN than its usual form), fcc Rh and black As (not its usual form).", "The magnetic order is undecided, since the lowest states are too close to rank with confidence."]}, "run_times": {"relaxation_and_ground_state": ["The learned potential PET-OMat, first guess at the structure, which DFT may not use (5 atoms): 12 s on 4 vCPUs (AMD EPYC).", "r²SCAN single point, 2 runs (5 atoms, spin-polarised): 16 s (72 k-points) and 47 s (400 k-points, light settings) on 4 vCPUs (Intel Xeon).", "r²SCAN relaxation, 3 runs (spin-polarised): from 35 s (5 atoms, 400 k-points, 6 steps) to 3.9 min (20 atoms, 80 k-points, 6 steps) on 16 vCPUs (Intel Xeon), summing to 5.3 min.", "r²SCAN single point, 7 runs (spin-polarised): from 20 s (5 atoms, 400 k-points, light settings) to 55 s (5 atoms, 1,600 k-points) on 4 vCPUs (Intel Xeon), summing to 3.7 min.", "r²SCAN single point, 5 runs (spin-polarised): from 25 s (10 atoms, 288 k-points, light settings) to 2.6 min (20 atoms, 400 k-points) on 16 vCPUs (Intel Xeon), summing to 5.5 min.", "r²SCAN single point with band energies (5 atoms, 1,600 k-points, bands at 172 k-points, spin-polarised): 26 s on 16 vCPUs (Intel Xeon).", "Together these used 3.3 vCPU-hours."]}}